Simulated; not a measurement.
{"formula": "Sr2InSbO6", "space_group": "Fm-3m", "property": "lattice thermal conductivity", "of": {"temperature_K": 300}, "method": {"name": "harmonic phonons by finite displacements in r²SCAN", "program": "Our DFT code for the forces and phonopy 4.13 for the interpolation, with our own scripts for the force constants and sums", "known_error": "In our tests of r²SCAN, 11 of 136 crystals with a measured structure had an imaginary mode, and in 7 crystals whose lowest mode was at 20i to 73i cm⁻¹, VASP's lay within 9 cm⁻¹ of it."}, "notes": ["The values leave out spin–orbit coupling.", "The remaining notes are on the crystal's structure and ground state.", "The gap of an oxide of Zn, Cd, In or tetravalent Sn in r²SCAN is often half the real one."], "caution": "Some of these results are doubtful; see the notes after them.", "values": {"conductivity_W_per_m_K": null}, "structure": {"cell": {"a": 8.146}, "sites": [["Sr", "8c", 0.25, 0.25, 0.25], ["In", "4a", 0, 0, 0], ["Sb", "4b", 0.5, 0.5, 0.5], ["O", "24e", 0.259, 0, 0]], "relaxed_in": "r²SCAN", "starting_structure": "a calculated one from the Materials Project"}, "ground_state": {"method": "r²SCAN", "program": "our DFT code", "energy_above_hull_meV_per_atom": 40, "magnetic_order": "none"}, "notes_on_the_results": {"notes": ["No conductivity was calculated, since the Boltzmann equation needs every phonon to be real.", "There are imaginary modes at 6 of the 6 wavevectors that were calculated. The lowest calculated mode is 172i cm⁻¹ at Γ. It has 100% of its kinetic energy on O. O moves furthest. So the crystal would distort at 0 K, unless zero-point motion prevents it. Heat can make such a structure stable, which harmonic phonons can't show.", "The remaining notes are on the crystal's structure and ground state.", "The crystal lies 40 meV per atom above another structure of this formula, one from the Materials Project in space group P2_1/c."]}, "run_times": {"this_property": ["Our DFT code, r²SCAN single point (10 atoms, 256 k-points): 13 s on 4 vCPUs (Intel Xeon).", "Our DFT code, r²SCAN single point, 24 runs: from 6 s (10 atoms, 256 k-points) to 74 s (40 atoms, 64 k-points) on 16 vCPUs, summing to 12 min.", "Our DFT code, r²SCAN DFPT permittivity and Born charges with their ground state (10 atoms, 5×5×5 k-mesh, further k-points of its own for the field's response): 58 s on 4 vCPUs (Intel Xeon).", "phonopy, phonon spectrum and thermal properties from given force constants (10 atoms): 4 s on 4 vCPUs (AMD EPYC).", "phonopy, phonon density of states from given force constants (10 atoms): 4 s on 4 vCPUs (AMD EPYC).", "Together these used 3.2 vCPU-hours."]}}